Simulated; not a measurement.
{"formula": "Li2PaI6", "space_group": "P-31c", "property": "magnetic ground state among collinear orders", "method": {"name": "r²SCAN+rVV10", "program": "dft", "known_error": "On compounds of Ce, Yb and the actinides in our tests, it told rightly whether a magnet has a net moment or is an antiferromagnet in 29 of 41, and gave moments to 30 of 43 that have no magnetic order. Its competing phases and elements may have used any of our builds. Put on one zero, their energies agreed within 0.13 meV per atom in nine of ten, but about one magnetic run in fifty ended in another state."}, "notes": ["The moments are spins alone, and a site's is that within a sphere whose radius is about 0.4 of its atom's shortest bond.", "The values with spin–orbit coupling rest on a further run, with no atom moved and the spins started along c. All the others leave it out.", "Few compounds of Pa have been made, so a missing competing phase is likelier than usual.", "A partly filled 5f shell has several states in r²SCAN, and a calculation can end in one that is up to 0.1 eV per atom above the lowest, with another gap and another ranking of the magnetic orders.", "The moments on protactinium are the spins alone, without the orbital moment, which opposes the spin and is usually as large or larger. The real moments on protactinium, and their order, may be quite different, or they may vanish.", "r²SCAN puts the filled 5f levels of protactinium too high and the empty ones too low, so the real gap may be much wider than r²SCAN's, as it was by 1.5 to 2 eV in our tests of three dioxides.", "With spin–orbit coupling a gap in r²SCAN+rVV10 is usually too narrow, so it needn't be nearer the real one than the gap without."], "caution": "Some of these results are doubtful; see the notes after them.", "values": {"magnetic_order": "antiferromagnetic", "kind_of_order_is_decided_in_this_method": false, "net_moment_μB_per_formula_unit": 0.0, "site_moments_μB": {"Pa": [1.04, -1.04]}, "with_spin_orbit": {"sizes_of_spin_moments_μB": {"Pa": 0.96}}, "without_it_on_the_same_k_points": {"sizes_of_spin_moments_μB": {"Pa": 1.04}}, "list_of_orders": [{"order": "the ground state's order (spins opposed in none of the Pa–Pa pairs at 7.39 Å and all at 8.15 Å)", "energy_meV_per_magnetic_atom": -0.1}, {"order": "spins opposed in none of the Pa–Pa pairs at 7.39 Å and half at 8.15 Å", "energy_meV_per_magnetic_atom": -0.1}, {"order": "parallel spins", "energy_meV_per_magnetic_atom": 0}, {"order": "spins opposed in 2/3 of the Pa–Pa pairs at 7.39 Å and 2/3 at 8.15 Å", "energy_meV_per_magnetic_atom": 0.0}]}, "structure": {"cell": {"a": 7.39, "c": 13.882}, "sites": [["Li", "2a", 0, 0, 0.25], ["Li", "2c", "1/3", "2/3", 0.25], ["Pa", "2d", "2/3", "1/3", 0.25], ["I", "12i", 0.0034, 0.3333, 0.1249]], "relaxed_in": "r²SCAN+rVV10", "starting_structure": "a guess, made by putting other elements into another crystal's structure, and relaxing or resizing it with learned potentials"}, "ground_state": {"method": "r²SCAN+rVV10", "program": "dft", "energy_above_hull_meV_per_atom": 0}, "notes_on_the_results": {"notes": ["By their coarse meshes of k-points, the list's energies can be several meV off.", "The magnetic order is undecided, since the lowest states are too close to rank with confidence. One of them has a net moment of 1.0 μB per formula unit, and the values are for another. Spins are parallel out to 7.39 Å, and opposed in all of the Pa–Pa pairs at 8.15 Å and in all at 11.00 Å. The spins form alternating (001) layers, 6.9 Å apart. With its spins parallel, the net moment is 1.00 μB per formula unit, which counts the spin outside the spheres too. The spins lie 7.4 Å or more apart and hardly couple, so they would be paramagnetic at all but the lowest temperatures.", "This is the lowest state found from seven collinear starts. The list's distances and energies, per Pa, are from rougher runs with fewer k-points, on the structure relaxed from parallel spins. With the full k-points, and relaxed only where that promised a gain, this state lies 0.1 meV per Pa below parallel spins. Relaxing this order promised next to no gain, so its structure is the one to which the parallel start relaxed. The list leaves out further states, from +0.1 up."]}}